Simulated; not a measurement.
{"formula": "La2Ni2Cu", "space_group": "P4/mbm", "property": "plasma frequency and Fermi velocity", "method": {"name": "r²SCAN", "program": "The DFT code and BoltzTraP2 26.3.1", "known_error": "In our tests on 28 metals, its plasma frequencies missed the measured ones by 13% in the median and were mostly too high, most of all in the magnets Fe and FeSn, at 1.7 and 2.6 times the measured."}, "notes": ["BoltzTraP2 interpolated the bands from 660 irreducible k-points. The sums over the Fermi surface are at 300 K, without spin–orbit coupling. The plasma frequency is Drude's, unscreened. All electrons are taken to have one mean free path λ, which isn't calculated. Correlations that make electrons heavier are left out."], "structure": {"cell": {"a": 7.318, "c": 3.837}, "sites": [["La", "4g", 0.1838, 0.6838, 0], ["Ni", "4h", 0.3822, 0.8822, 0.5], ["Cu", "2b", 0, 0, 0.5]], "relaxed_in": "r²SCAN", "starting_structure": "a calculated one from the Alexandria database"}, "values": {"plasma_frequency_eV": 3.51, "rms_fermi_velocity_1e5_m_per_s": 3.43, "resistivity_times_mean_free_path_1e-16_ohm_m2": 14.9, "lowest_plasma_frequency_eV": 3.48, "highest_plasma_frequency_eV": 3.57, "resistivity_times_mean_free_path_along_best_axis_1e-16_ohm_m2": 13.8, "resistivity_times_mean_free_path_along_worst_axis_1e-16_ohm_m2": 15.6}, "ground_state": {"method": "r²SCAN", "program": "dft", "energy_above_hull_meV_per_atom": 74, "magnetic_order": "none"}, "notes_on_the_results": {"notes": ["The plasma frequency is 3.48 eV in the ab plane and 3.57 along c, with a root mean square of 3.51. On their own k-mesh, these sums have 0.83 states per eV and atom at the Fermi level.", "The resistivity times λ is 15.6 × 10⁻¹⁶ Ω m² in the ab plane and 13.8 along c, with a harmonic mean of 14.9.", "The remaining notes are on the crystal's structure and ground state.", "Another structure of this formula, one from Alexandria in space group Immm, lies 68 meV per atom below the crystal."]}, "run_times": {"this_property": ["r²SCAN single point with band energies (10 atoms, 216 k-points, bands at 48 k-points): 31 s on 4 vCPUs (Intel Xeon).", "r²SCAN single point with band energies, 6 runs (10 atoms, 216 k-points): from 12 s (bands at 110 k-points) to 74 s (bands at 320 k-points) on 16 vCPUs (Intel Xeon), summing to 3.4 min.", "BoltzTraP2, band interpolation and Boltzmann transport, 4 runs (10 atoms): from 4 s (8 bands, 48 irreducible k-points) to 8 s (7 bands, 660 irreducible k-points) on 4 vCPUs (AMD EPYC), summing to 20 s.", "Together these used 57 vCPU-minutes."]}}